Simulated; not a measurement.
{"formula": "BaSr5S6", "space_group": "C2/m", "property": "Bader charges", "method": {"name": "r²SCAN+rVV10, with Bader's analysis of the density", "program": "our DFT code", "known_error": "In our tests on over 100 crystals, our DFT code's and VASP's mean charges of an element differed by 0.01 e in the median, and by about 0.3 e at most, in perchlorates, where our DFT code's match a calculation with all the electrons."}, "notes": ["A Bader charge is not an oxidation state: in a salt it's usually smaller, and in an alloy it also counts how the atoms share the space.", "Our own script averages the atoms' charges, and gives any maximum of the density on a bond between two like atoms of a non-metal or metalloid to those atoms.", "The remaining notes are on the crystal's structure and ground state.", "The gap in r²SCAN+rVV10 is typically 20 to 30% too narrow, by our tests."], "values": {"mean_charges_e": {"Ba": 1.44, "Sr": 1.53, "S": -1.51}, "mean_basin_volumes_Å3": {"Ba": 26.1, "Sr": 19.1, "S": 36.0}}, "structure": {"cell": {"a": 7.451, "b": 12.905, "c": 7.448, "beta": 109.5}, "sites": [["Ba", "2a", 0, 0, 0], ["Sr", "2d", 0, 0.5, 0.5], ["Sr", "4g", 0, 0.3331, 0], ["Sr", "4h", 0, 0.1661, 0.5], ["S", "4i", 0.2568, 0, 0.7447], ["S", "8j", 0.2441, 0.329, 0.7456]], "relaxed_in": "r²SCAN+rVV10", "starting_structure": "a calculated one from the Alexandria database"}, "ground_state": {"method": "r²SCAN+rVV10", "program": "our DFT code", "energy_above_hull_meV_per_atom": 11, "magnetic_order": "none"}, "run_times": {"this_property": ["Our DFT code, r²SCAN+rVV10 single point with Bader charges (12 atoms, 5×5×5 k-mesh): 9 s on 16 vCPUs (AMD EPYC)."]}}